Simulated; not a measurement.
{"formula": "Cs2Ce2SnS6", "space_group": "C2/m", "property": "relaxed structure and formation energy", "method": {"name": "r²SCAN+rVV10", "program": "dft", "known_error": "On compounds with a large volume per atom in our tests, it missed measured formation enthalpies by 0.06 eV per atom and volumes by 1.7% on average. Its competing phases and elements may have used any of our builds. Put on one zero, their energies agreed within 0.13 meV per atom in nine of ten, but about one magnetic run in fifty ended in another state."}, "notes": ["A learned potential took the relaxation's first steps, and DFT finished it. No distortion of lower symmetry was looked for, except any that an order of spins or orbitals brings, so the crystal may be unstable against one.", "The values with spin–orbit coupling rest on a further run, with no atom moved. All the others leave it out.", "The hull is built from a list of measured and predicted phases of these elements, in the same method. Most of those were relaxed by a learned potential and then loosely by DFT, which in a few left the potential's cell as it was.", "A label such as S1 counts that element's sites, in the structure's order.", "The formation energy is relative to bcc Cs, fcc Ce, grey Sn and orthorhombic S₈.", "Our list of phases has no other structure of this formula, so none was compared.", "r²SCAN leaves the 4f electron of trivalent Ce at the Fermi level, which can make an insulator a metal. A partly filled 4f shell has several states in r²SCAN, and a calculation can end in one that is up to 0.1 eV per atom above the lowest."], "caution": "Some of these results are doubtful; see the notes after them.", "values": {"formation_energy_eV_per_atom": -1.643, "energy_above_hull_meV_per_atom": 89, "cohesive_energy_eV_per_atom": 4.57, "band_gap_eV": 0.49, "gap_is_direct": true, "least_direct_gap_eV": 0.49, "density_g_per_cm3": 4.0, "volume_Å3_per_atom": 32.35, "magnetic_order": "none", "formation_energy_with_spin_orbit_eV_per_atom": -1.643, "band_gap_with_spin_orbit_eV": 0.41, "least_direct_gap_with_spin_orbit_eV": 0.41, "dimensions_of_bonding": 3, "is_polar": false, "nearest_neighbours_Å": {"Ce–S": 2.74, "Sn–S": 2.86, "Cs–S": 3.5}, "neighbours": {"Cs": "6 S (2 at 3.50, 2 at 3.52 and 2 at 3.53 Å)", "Ce": "6 S at 2.74 Å [CeS₆ octahedron, angles 82 to 96°]", "Sn": "6 S (2 at 2.86 and 4 at 2.87 Å) [SnS₆ octahedron, angles 82 to 98°]", "S1": "2 Ce at 2.74 Å, 1 Sn at 2.86 Å and 2 Cs at 3.53 Å", "S2": "2 Ce at 2.74 Å, 1 Sn at 2.87 Å and 2 Cs at 3.50 and 3.52 Å"}, "shortest_distances_of_other_pairs_Å": {"Cs–Cs": 3.98}, "lowest_mixture_of_other_formulas": [{"formula": "Cs2SnS3", "space_group": "C2/m", "share_of_atoms": 0.545, "formation_energy_eV_per_atom": -1.16, "structure_is_by_analogy": true}, {"formula": "Ce2S3", "space_group": "Pnma", "share_of_atoms": 0.455, "formation_energy_eV_per_atom": -2.417, "structure_is_from": "the Materials Project"}], "energy_above_that_mixture_meV_per_atom": 89}, "structure": {"cell": {"a": 7.143, "b": 12.38, "c": 8.352, "beta": 105.47}, "sites": [["Cs", "4g", 0, 0.1607, 0], ["Ce", "4h", 0, 0.3341, 0.5], ["Sn", "2c", 0, 0, 0.5], ["S", "4i", 0.2896, 0, 0.3213], ["S", "8j", 0.2284, 0.1742, 0.678]], "relaxed_in": "r²SCAN+rVV10", "before_relaxation": {"source": "a calculated one from the Alexandria database", "space_group": "C2/m", "cell": {"a": 7.212, "b": 12.534, "c": 8.431, "beta": 105.41}, "sites": [["Cs", "4g", 0, 0.1611, 0], ["Ce", "4h", 0, 0.3343, 0.5], ["Sn", "2c", 0, 0, 0.5], ["S", "4i", 0.2926, 0, 0.3232], ["S", "8j", 0.2283, 0.1759, 0.6759]]}}, "notes_on_the_results": {"notes": ["With a gap as narrow as this crystal's, r²SCAN+rVV10 can put the wrong valley lowest, as it does in Ge.", "Through its 6 S, Ce shares edges with 3 Ce and 3 Sn. Through its 6 S, Sn shares edges with 6 Ce. That count leaves out Cs.", "No moments survive from a start with parallel spins.", "The band gap is direct, at a point near k = (0.04, 0, 0.2). The conduction bands are as low at the zone-boundary point k = (0, 0, 0.5), to within 0.01 eV. Here k is in the reciprocal axes of the conventional cell.", "In r²SCAN+rVV10, a gap as narrow as this crystal's is often half the real one, or less.", "Its Ce comes out tetravalent, with no moment, which is doubtful in a compound without N, O, F or Cl: in our tests Ce was trivalent in all 30 such compounds that had a gap and a measured structure, though most of their formulas ask for that. So the real crystal, if it exists, may have moments on Ce, and then a narrower gap or none, whatever the method's usual error."]}, "run_times": {"relaxation_and_ground_state": ["The learned potential PET-MAD, first guess at the structure, which DFT may not use (11 atoms): 11 s on 4 vCPUs (AMD EPYC).", "r²SCAN+rVV10 single point, 2 runs (11 atoms): 8 s (40 k-points) and 10 s (24 k-points, spin-polarised) on 4 vCPUs (AMD EPYC).", "r²SCAN+rVV10 single point, 2 runs (11 atoms): 6 s (108 k-points) and 13 s (144 k-points) on 16 vCPUs (Intel Xeon).", "r²SCAN+rVV10 relaxation (11 atoms, 48 k-points, 5 steps): 11 s on 16 vCPUs (Intel Xeon).", "r²SCAN+rVV10 single point with band energies, 2 runs (11 atoms, 80 k-points): 15 s (bands at 130 k-points) and 26 s (bands at 21 k-points) on 16 vCPUs (Intel Xeon).", "r²SCAN+rVV10+SOC single point with band energies (11 atoms, 40 k-points, bands at 9 k-points): 10 s on 16 vCPUs (Intel Xeon).", "Together these used 24 vCPU-minutes."]}}